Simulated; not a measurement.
{"formula": "KUS2", "space_group": "R-3m", "property": "optical response and colour of a metal", "method": {"name": "r²SCAN+rVV10", "program": "dft", "known_error": "In our tests on 21 metals, its reflectance near 633 nm missed the measured one by 4 percentage points in the median, but by 19 to 28 in copper, TiN and AuAl₂, and in an earlier test by 38 in VN."}, "notes": ["The spectrum is that of independent particles, without local fields or spin–orbit coupling. The free electrons' damping isn't calculated, but taken as 0.1 eV. The transitions between bands are smeared by 0.1 eV, and their lifetimes, which would smooth peaks and dips, are left out.", "A reflectance is a flat surface's at normal incidence, and the colour is that of its mirror reflection in daylight. They and ε are means over polarisations. The film is free-standing and has that mean ε, and the sunlight is AM1.5G. The sphere is far smaller than the wavelength, and a value for a range is a mean over photon energy. The dip is the lowest clear local minimum from 390 to 750 nm, and its place is only rough.", "The remaining notes are on the crystal's structure and ground state.", "A partly filled 5f shell has several states in r²SCAN, and a calculation can end in one that is up to 0.1 eV per atom above the lowest, with another gap and another ranking of the magnetic orders.", "The ground state's moments on uranium are the spins alone, without the orbital moments that spin–orbit coupling brings. The real moments on uranium, and their order, may be quite different, or they may vanish.", "r²SCAN puts the filled 5f levels of uranium too high and the empty ones too low, which can close a gap, and then makes its magnetic order unreliable.", "r²SCAN+rVV10 can give a metal moments that are too large, or that the real one lacks, and can choose the wrong order."], "caution": "Some of these results are doubtful; see the notes after them.", "structure": {"cell": {"a": 4.075, "c": 22.121}, "sites": [["K", "3a", 0, 0, 0], ["U", "3b", 0, 0, 0.5], ["S", "6c", 0, 0, 0.2371]], "relaxed_in": "r²SCAN+rVV10", "starting_structure": "a calculated one from the Alexandria database"}, "values": {"unscreened_plasma_energy_of_free_electrons_eV": null, "polarisation_of_plasmon_and_onset": "none, as they are those of the mean ε", "lowest_plasmon_eV": null, "interband_onset_eV": null, "reflectance_percent": {"450 nm": 13, "550 nm": 9, "633 nm": 10, "650 nm": 12}, "permittivity_at_633_nm": {"ε1": 2.3, "ε2": 1.5}, "dip_in_reflectance": {"wavelength_nm": 570, "reflectance_percent": 8}, "interband_ε2": {"0.5 eV": 16, "0.75 eV": 6.7, "1 eV": 4.7, "1.25 eV": 2.8, "1.5 eV": 4.7, "2 eV": 1.3, "3 eV": 0.22, "5 eV": 5.0}, "colour_CIELAB": {"L*": 36, "a*": 6, "b*": -11, "C*": 13}, "sunlight_absorbed_by_an_opaque_piece_percent": 79, "daylight_through_a_10_nm_film_percent": 91, "width_of_hyperbolic_range_eV": 0.0, "absorption_of_a_small_sphere_in_water_um2_per_um3": {"400 to 700 nm": 4.7, "700 to 1350 nm": 12}, "mean_interband_ε2_from_800_to_2500_nm": 5.9}, "ground_state": {"method": "r²SCAN+rVV10", "program": "dft", "energy_above_hull_meV_per_atom": 0, "magnetic_order": "ferromagnetic", "kind_of_order_is_decided_in_this_method": false}, "notes_on_the_results": {"notes": ["In this method it is a semimetal, whose few free carriers depend on how the Fermi level is smeared. Their plasma energy comes out about 0.9 eV (1.1 across c and 0.3 along c), which is too rough to count as a value, and the plasmon gets none either.", "Up to 8 eV, the mean ε₂ of the transitions between bands has local peaks of 4.7 at 1.5 eV, 4.6 at 4.0 eV and 5.3 at 5.3 eV. It is already over 1 at 0.3 eV, the lowest energy that is looked at, so no onset is given. But it falls under 1 higher up. Counting only energies below 5 eV, it stays there longest from 2.12 eV, and that stretch ends at 3.46 eV.", "At 633 nm, depending on the polarisation, it reflects 9% across c and 14% along c, a contrast of 5 points.", "Between 0.5 and 5 eV, a small sphere of it in water absorbs with its most prominent peak at 1.72 eV, where its cross-section for each volume is 21 μm² per μm³ and ε is −0.44 + 3.5i for the polarisation that absorbs most. By 5 eV that cross-section has risen further, to 28. The sphere's plasmon needs ε₁ near −3.5 and a small ε₂.", "From 0.3 eV, the lowest energy that is looked at, to 1.17 eV, ε₁ is negative for one polarisation and positive for another, and that is the widest of several such stretches. But to count as hyperbolic it has to be larger in size than ε₂ in both, and no such range is 0.05 eV wide. Within that stretch it comes nearest at 0.72 eV, where ε is −6.5 + 11i across c and 4.8 + 1.3i along c.", "These are the figures of the magnetic order that is given, and can change much with that order. The plasma energy and colour can be far off if the moments are false. Correlation, which makes the electrons of a narrow f band heavier, is left out, so the real plasma energies are probably lower. r²SCAN+rVV10 misplaces the f levels of uranium, so the transitions from or to them are unreliable.", "The remaining notes are on the crystal's structure and ground state.", "The magnetic order is undecided, since the lowest states are too close to rank with confidence.", "The ground state's bands, in r²SCAN+rVV10, touch or overlap only slightly, and that functional can close a real gap."]}, "run_times": {"this_property": ["r²SCAN+rVV10 single point with independent-particle optics (4 atoms, 2,048 k-points, 42 empty bands, k·p interpolation between the k-points, spin-polarised): 7.4 min on 16 vCPUs (Intel Xeon)."]}}